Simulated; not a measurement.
{"formula": "LaMg4Cu", "space_group": "Pmma", "property": "electric field gradients and quadrupole couplings", "method": {"name": "r²SCAN", "program": "dft", "known_error": "In our tests on 74 crystals, 83 quadrupole couplings of various elements lay typically 10% from the measured ones, and within 25% four times in five, though small ones can be far off."}, "notes": ["The gradients are for atoms at rest. Vzz is the tensor's principal value of largest size. A coupling is the size of eQVzz/h, for the isotope's tabulated quadrupole moment Q (Stone, IAEA, INDC(NDS)-0833, 2021). A site's number counts its element's sites in the structure's order."], "caution": "Some of these results are doubtful; see the notes after them.", "values": {"sites": {"La": {"Vzz_1e21_V_per_m2": 4.71, "asymmetry": 0.88, "isotope": "139La", "quadrupole_coupling_size_MHz": 23.5, "highest_NQR_line_MHz": 4.61}, "Mg1": {"Vzz_1e21_V_per_m2": -1.31, "asymmetry": 0.48, "isotope": "25Mg", "quadrupole_coupling_size_MHz": 6.29, "highest_NQR_line_MHz": 1.81}, "Mg2": {"Vzz_1e21_V_per_m2": 0.45, "asymmetry": 0.48, "isotope": "25Mg", "quadrupole_coupling_size_MHz": 2.16, "highest_NQR_line_MHz": 0.622}, "Mg3": {"Vzz_1e21_V_per_m2": 0.68, "asymmetry": 0.78, "isotope": "25Mg", "quadrupole_coupling_size_MHz": 3.27, "highest_NQR_line_MHz": 0.897}, "Cu": {"Vzz_1e21_V_per_m2": 1.68, "asymmetry": 0.22, "Vzz_axis": "along c", "isotope": "63Cu", "quadrupole_coupling_size_MHz": 8.96, "highest_NQR_line_MHz": 4.51}}}, "structure": {"cell": {"a": 8.588, "b": 4.32, "c": 7.583}, "sites": [["La", "2e", 0.25, 0, 0.4023], ["Mg", "2a", 0, 0, 0], ["Mg", "2f", 0.25, 0.5, 0.0484], ["Mg", "4j", 0.0637, 0.5, 0.7027], ["Cu", "2e", 0.25, 0, 0.8031]], "relaxed_in": "r²SCAN", "starting_structure": "a calculated one from the Alexandria database"}, "ground_state": {"method": "r²SCAN", "program": "dft", "energy_above_hull_meV_per_atom": 16, "magnetic_order": "none"}, "notes_on_the_results": {"notes": ["By Löwdin's projections, Cu's d orbitals hold 9.83 electrons, and dxy + dx²−y² − (dxz + dyz)/2 − dz² is +0.03, with z along the axis of Vzz. These counts move charge from anions to cations, so they compare only between sites with like neighbours, and to about 0.03 electron. A positive imbalance makes Vzz more positive, but uneven p orbitals, which aren't counted, often outweigh it.", "At La, Mg1, Mg2 and Mg3, a coarser mesh of k-points may change the gradient by up to a quarter, or by 0.04 × 10²¹ V/m² where it is small.", "Where the asymmetry is near 1, Vzz's sign and axis say little."]}, "run_times": {"this_property": ["r²SCAN single point with electric field gradients, 2 runs (12 atoms): 12 s (320 k-points) and 14 s (660 k-points) on 16 vCPUs (AMD EPYC).", "r²SCAN single point (12 atoms, 320 k-points): 18 s on 16 vCPUs (AMD EPYC).", "Together these used 12 vCPU-minutes."]}}